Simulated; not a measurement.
{"property": "binding of a point defect to a dislocation", "host": "CdTe", "host_structure": "zinc-blende", "dislocation": "Frank partial of interstitial type", "burgers_vector": "1/3⟨111⟩, 3.79 Å long", "line": "⟨110⟩", "fault_plane": "{111}", "core": "Te core", "form": "a bonding that the learned potential proposed", "defect": "Li in place of Cd", "series": ["Substitutes for Cd, and its vacancy, at the Frank partial of interstitial type (Te core) in CdTe, by defect", "Li in place of Cd at the dislocations of CdTe, by dislocation"], "definition": "The defect's energy in the perfect crystal less that at its best place found at the core, each over the same cell without it, so that a positive value means attraction. The defect is defined by the atoms added and removed, and may take any shape. The main value has the Fermi level at the middle of each method's own gap, and on each side the charge that HSE06 makes stable there, among those found. The cores' own bands keep their filling.", "cell": "A periodic cell of 624 atoms, 18.5 Å long along the line, has two straight dislocations of opposite sign, joined by a ribbon of extrinsic stacking fault. Each lies 24 Å from the nearest other, and the cell was strained to cancel its mean stress, except along the line. The two cores are chemically unlike, and can carry opposite charges, which shifts each one's electrostatic potential. One dislocation takes the defect.", "method": "Plane-wave PAW DFT in our DFT code, at 0 K, with no vibrations or spin–orbit coupling. Every run has a cutoff of 330 eV (the middle of its fade, and below the program's default for many elements), with our DFT code's larger frozen core for Cd and Te, and Gaussian smearing of 0.01 eV. r²SCAN relaxed the structures, at its own lattice. The values in HSE06 and a dielectric-dependent r²SCAN hybrid (13.3% exact exchange, which is 1/ε∞ in r²SCAN) are single points on those. Each supercell's energy follows our DFT code's search for lower electronic states, magnetic ones included. The reference is a perfect supercell of 576 atoms with the same length along the line. Forces are under 0.02 eV/Å, at the k-point (¼, ¼, ¼). Charged cells have Kumagai and Oba's correction, with r²SCAN's static permittivity (a mean of 10.7), and the two cells are aligned by the potential at the atoms farthest from the cores. A charge counts only where our own test finds its carriers bound to the defect, and not spread through the cell or along a core. A carrier that only a hybrid's own relaxation would trap is missed.", "search": "At the core the learned potential PET-MAD made 64 relaxations, from unlike sites and from random leaps. At each charge of the main search another learned potential relaxed 44 starts. DFT relaxed 15 structures: the lowest of those and some sites picked for their strain or bonding, and at other charges its own lowest and some with a bond opened. The perfect crystal was searched likewise, with 5 in DFT.", "known_errors": "This kind of calculation missed its small check against measurements. In Si, r²SCAN binds neutral O 44% and neutral B 90% more strongly than measured, and neutral Au 53% more weakly, though measurements average over sites. A weaker check of sites, mostly against images of nitride alloys, passed with 9 of 10: in eight cases in GaN, AlN and diamond (four from one experiment) r²SCAN puts the solute on the observed side of the core, as its size alone would, and in GaN it picks the dislocation that gathers more Al, but not the one that gathers more Mg. Binding energies in other hosts, and the charge levels, are unchecked. In 15 repeats, a cell with 1.8 times the atoms changed r²SCAN's binding by 0.025 eV (3%) on average, and by up to 0.08 eV (20%) for a charged dopant in GaAs. In 5, a longer line changed it by 0.016 eV (1%) on average. In 29 random cases, two searches from different seeds, one twice as wide and neither with exchanges of atoms, gave main values within 0.05 eV in 25. For a vacancy and an interstitial in SiC they differed by 0.6 and 0.7 eV (19 and 66%). In 6 cases the energy at some charge differed by over 0.1 eV, so the other charges and the levels are less sure. On 67 bindings in 14 semiconductors, r²SCAN in VASP differed by 0.024 eV (2%) on average, and at most by 0.18 eV (43%), for Cu in InP. That leaves out five in which VASP ended in another spin state, and those in which it gave no value. In 58 tests of r²SCAN, PBEsol and RPBE on small cells, these settings gave forces within 0.5% of those at 600 eV with the default cores.", "doubts": ["A charged defect's binding here includes the electrostatic potential of a charged line, which depends on the distance to the other core, and in a real crystal on its screening."], "charge": {"at_the_core": -1, "in_the_perfect_crystal": -1}, "binding_energy_eV": {"r²SCAN": 0.26, "HSE06": 0.27, "dielectric-dependent r²SCAN hybrid": 0.29}, "agreement": "All find attraction. They span 0.03 eV, or 11% of their mean size.", "by_charge": {"+1": {"r²SCAN at the core": "leaves holes in a band", "r²SCAN in the perfect crystal": "leaves holes in a band"}, "0": {"r²SCAN at the core": "leaves holes in a band", "r²SCAN in the perfect crystal": "leaves holes in a band"}, "−1": {"r²SCAN at the core": "4 Te at 2.81–2.96 Å, 0.0 μB", "r²SCAN in the perfect crystal": "4 Te at 2.75 Å, 0.0 μB", "binding_eV": {"r²SCAN": 0.26, "HSE06": 0.27}}}, "charge_levels": {"about": "Transitions between the charges that count, in eV above the perfect crystal's valence edge, so with no shallow, hydrogen-like ones. HSE06 has only the charges that r²SCAN makes stable, or nearly so, in or near its gap, at the core or in the crystal. The core's are given only within the window in which the clean core stays neutral, as judged by the clean array's bands and by opening or forming a bond to trap two carriers, with like trials of one.", "r²SCAN": {"crystal's_gap": 1.17, "in_the_perfect_crystal": "none found", "window": [0.27, 1.13], "at_the_core": "none found", "binding_eV_with_the_Fermi_level_at_the_window's_ends": [0.26, 0.26]}, "HSE06": {"crystal's_gap": 1.52, "in_the_perfect_crystal": "none found", "window": [0.33, 1.44], "at_the_core": "none found", "binding_eV_with_the_Fermi_level_at_the_window's_ends": [0.27, 0.27]}}, "by_place": {"about": "r²SCAN's binding at each unlike place that it relaxed, with the charge −1 there and in the perfect crystal.", "columns": ["x from the core's middle (Å)", "y", "the clean site's volume (% over the crystal's)", "nearest atoms", "binding (eV)"], "rows": [[3.3, 3.8, 8.6, "4 Te at 2.81–2.96 Å", 0.26], [4.5, -0.3, 8.6, "4 Te at 2.82–2.97 Å", 0.22], [-3.1, 1.6, 2.6, "4 Te at 2.69–3.09 Å", 0.17], [12.7, -11.6, 0.2, "4 Te at 2.75 Å", 0.01, "between the dislocations"], [1.0, -1.6, 14.5, "3 Te at 2.65–2.81 Å", -0.06], [-4.4, -2.2, -8.4, "4 Te at 2.70–2.74 Å", -0.16]]}, "structures_in_r²SCAN": {"about": "Of the main states. Atoms are given in Å from the guest, with z along the line, and at the core y normal to {111}. The crystal's nearest neighbours are 2.84 Å apart. A Löwdin charge depends on its basis, and suits only a comparison of the two places.", "clean_core": {"period_ang": 9.27, "in_9.27_ang_of_line": {"rings_of_3_4_5_or_7_atoms": {"4": 1, "5": 2, "7": 1}, "atoms_without_their_four_usual_neighbours": {"Cd bonded to 3 Te": 1, "Te bonded to 1 Cd and 2 Te": 1, "Te bonded to 2 Cd and 1 Te": 1, "Te bonded to 3 Cd": 3, "Te bonded to 3 Cd and 1 Te": 1}}, "shortest_and_longest_bonds_ang": {"Cd–Te": [2.69, 3.06], "Te–Te": [2.75, 2.81]}, "least_and_greatest_bond_angle_deg": [78, 152]}, "at_the_core": {"ang_from_the_core's_middle": 5.0, "side": "away from the extra half-plane (stretched)", "clean_site's_Voronoi_volume_percent_over_the_crystal's": 8.6, "clean_site's_neighbours": {"Te": 4}, "electron's_potential_energy_at_the_clean_site_over_the_far_atoms'_eV": -0.27, "nearest_atoms": "4 Te at 2.81–2.96 Å", "ang_off_its_site": 0.02, "host_atoms_that_moved_over_0.3_bonds": 0, "Lowdin_charge_e": 0.6, "moment_added_to_the_cell_muB": 0.0, "charge_correction_eV": 0.05, "atoms": ["Li 0.00 0.00 0.00", "Te 1.08 -1.22 2.29", "Te 1.05 -1.17 -2.36", "Te -2.85 0.23 0.15", "Te -0.18 2.96 -0.06", "Cd 3.76 -0.32 2.29", "Cd 3.75 -0.31 -2.39", "Cd 2.58 3.65 -0.07", "Cd -0.25 0.01 4.51", "Te -3.87 -2.33 0.70", "Cd -0.24 0.01 -4.65", "Cd 1.22 -4.04 -2.38", "Cd -4.08 0.96 -2.43", "Cd 1.15 -4.12 2.29", "Cd -4.07 1.29 2.54", "Cd -1.22 4.27 2.24", "Cd -1.26 4.24 -2.35"]}, "in_the_perfect_crystal": {"nearest_atoms": "4 Te at 2.75 Å", "ang_off_its_site": 0.01, "host_atoms_that_moved_over_0.3_bonds": 0, "Lowdin_charge_e": 0.58, "moment_added_to_the_cell_muB": 0.0, "charge_correction_eV": 0.06, "atoms": ["Li 0.00 0.00 0.00", "Te 1.29 -0.92 -2.24", "Te -2.59 -0.92 0.00", "Te 0.00 2.75 0.00", "Te 1.29 -0.92 2.25", "Cd 2.61 3.76 0.00", "Cd 3.95 -0.03 -2.32", "Cd -1.30 3.76 2.26", "Cd -2.68 -3.71 0.00", "Cd 3.94 -0.03 2.33", "Cd -1.30 3.77 -2.26", "Cd -3.99 -0.03 -2.26", "Cd -3.99 -0.03 2.26", "Cd 1.34 -3.72 -2.32", "Cd 0.04 -0.03 -4.58", "Cd 0.04 -0.03 4.59", "Cd 1.34 -3.71 2.33"]}}, "run_times": ["r²SCAN relaxation of the host alone in the dipole's cell, with a search for lower electronic states, in our DFT code (624 atoms): 90 s on one H100.", "a search of a defect's sites and shapes, with the learned potential PET-MAD, 2 runs (576 to 624 atoms): 124 to 227 s each on 16 vCPUs (AMD EPYC 9755, Intel Xeon).", "r²SCAN relaxation of the defect in the dipole's cell, with a search for lower electronic states, in our DFT code, 15 runs (624 atoms): 91 to 480 s each on one H100.", "relaxations with a learned potential, and not DFT, 6 runs (576 to 624 atoms): 3 to 9 s each on one shared H100.", "HSE06 single point of the defect in the dipole's cell, with a search for lower electronic states, in our DFT code, 2 runs (624 atoms): 195 to 215 s each on one H100.", "HSE06 single point of the host alone in the dipole's cell, with a search for lower electronic states, in our DFT code (624 atoms): 216 s on one H100.", "r²SCAN relaxation of carriers that the clean core traps, in the dipole's cell, with a search for lower electronic states, in our DFT code, 10 runs (624 atoms): 137 to 560 s each on one H100.", "HSE06 single point of carriers that the clean core traps, in the dipole's cell, with a search for lower electronic states, in our DFT code, 3 runs (624 atoms): 194 to 217 s each on one H100.", "dielectric-dependent r²SCAN hybrid single point of the defect in the dipole's cell, with a search for lower electronic states, in our DFT code (624 atoms): 299 s on one H100.", "dielectric-dependent r²SCAN hybrid single point of the host alone in the dipole's cell, with a search for lower electronic states, in our DFT code (624 atoms): 301 s on one H100.", "r²SCAN relaxation of the host alone in the perfect supercell, with a search for lower electronic states, in our DFT code (576 atoms): 61 s on one H100.", "r²SCAN relaxation of the defect in the perfect supercell, with a search for lower electronic states, in our DFT code, 5 runs (576 atoms): 70 to 87 s each on one H100.", "HSE06 single point of the defect in the perfect supercell, with a search for lower electronic states, in our DFT code (576 atoms): 179 s on one H100.", "HSE06 single point of the host alone in the perfect supercell, with a search for lower electronic states, in our DFT code (576 atoms): 135 s on one H200.", "dielectric-dependent r²SCAN hybrid single point of the defect in the perfect supercell, with a search for lower electronic states, in our DFT code (576 atoms): 237 s on one H100.", "dielectric-dependent r²SCAN hybrid single point of the host alone in the perfect supercell, with a search for lower electronic states, in our DFT code (576 atoms): 201 s on one H200."]}